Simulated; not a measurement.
{"formula": "TlCdGaF6", "space_group": "Imma", "property": "relaxed structure and formation energy", "method": {"name": "r²SCAN", "program": "our DFT code", "known_error": "On oxides and halides in our tests, it missed measured formation enthalpies by 0.07 eV per atom and volumes by 1% on average. Its competing phases and elements may have used any of our builds. Put on one zero, their energies agreed within 0.13 meV per atom in nine of ten, but about one magnetic run in fifty ended in another state."}, "notes": ["A learned potential took the relaxation's first steps, and DFT finished it. No distortion of lower symmetry was looked for, except any that an order of spins or orbitals brings, so the crystal may be unstable against one.", "The values with spin–orbit coupling rest on a further run, with no atom moved. All the others leave it out. In our tests on six compounds, our DFT code and VASP differed by 0.01 eV per atom on average in the coupling's effect on the formation energy.", "The hull is built from a list of measured and predicted phases of these elements, in the same method. Most of those were relaxed by a learned potential and then loosely by DFT, which in a few left the potential's cell as it was.", "Without spin–orbit coupling, which lowers free atoms of Tl, Pb, Bi and Po, the cohesive energy is too high.", "A label such as F1 counts that element's sites, in the structure's order.", "The formation energy is relative to hcp Tl, hcp Cd, α-Ga and F₂ molecules.", "Our list of phases has no other structure of this formula, so none was compared.", "Without spin–orbit coupling, the gap in r²SCAN of a halide of Tl or Pb is typically about 10% too narrow."], "values": {"formation_energy_eV_per_atom": -2.562, "energy_above_hull_meV_per_atom": 27, "cohesive_energy_eV_per_atom": 3.81, "band_gap_eV": 4.81, "gap_is_direct": false, "least_direct_gap_eV": 4.92, "density_g_per_cm3": 6.02, "volume_Å3_per_atom": 15.34, "magnetic_order": "none", "formation_energy_with_spin_orbit_eV_per_atom": -2.538, "band_gap_with_spin_orbit_eV": 4.73, "least_direct_gap_with_spin_orbit_eV": 4.84, "dimensions_of_bonding": 3, "is_polar": false, "nearest_neighbours_Å": {"Ga–F": 1.87, "Cd–F": 2.15, "Tl–F": 2.93}, "neighbours": {"Tl": "9 F (1 at 2.93, 4 at 2.96 and 4 at 3.09 Å) [2 more F at 3.70 Å]", "Cd": "8 F (2 at 2.15, 4 at 2.37 and 2 at 2.82 Å) [distorted CdF₈ hexagonal bipyramid]", "Ga": "6 F (4 at 1.87 and 2 at 1.89 Å) [GaF₆ octahedron, angles 86 to 94°]", "F1": "2 Ga at 1.89 Å (157° apart) and 2 Cd at 2.82 Å", "F2": "2 Cd at 2.15 Å (119° apart) and 1 Tl at 2.93 Å", "F3": "1 Ga at 1.87 Å, 1 Cd at 2.37 Å (Ga–F–Cd 117°) and 2 Tl at 2.96 and 3.09 Å"}, "shortest_distances_of_other_pairs_Å": {"Cd–Ga": 3.63, "Ga–Ga": 3.7, "Cd–Cd": 3.71, "Tl–Ga": 3.98}, "lowest_mixture_of_other_formulas": [{"formula": "TlGaF4", "space_group": "C2/c", "share_of_atoms": 0.667, "formation_energy_eV_per_atom": -2.636, "structure_is_by_analogy": true}, {"formula": "CdF2", "space_group": "Fm-3m", "share_of_atoms": 0.333, "formation_energy_eV_per_atom": -2.495, "structure_is_from": "the Materials Project"}], "energy_above_that_mixture_meV_per_atom": 27}, "structure": {"cell": {"a": 7.425, "b": 7.407, "c": 10.043}, "sites": [["Tl", "4e", 0, 0.25, 0.6497], ["Cd", "4c", 0.25, 0.25, 0.25], ["Ga", "4a", 0, 0, 0], ["F", "4e", 0, 0.25, 0.0381], ["F", "4e", 0, 0.25, 0.3581], ["F", "16j", 0.1779, 0.0168, 0.8684]], "relaxed_in": "r²SCAN", "before_relaxation": {"source": "a calculated one from the Alexandria database", "space_group": "Imma", "cell": {"a": 7.539, "b": 7.614, "c": 10.311}, "sites": [["Tl", "4e", 0, 0.25, 0.6424], ["Cd", "4c", 0.25, 0.25, 0.25], ["Ga", "4a", 0, 0, 0], ["F", "4e", 0, 0.25, 0.0236], ["F", "4e", 0, 0.25, 0.359], ["F", "16j", 0.1785, 0.0083, 0.8692]]}}, "notes_on_the_results": {"notes": ["Through its 9 F, Tl shares faces with 2 Tl, edges with 4 Cd and 2 Ga, and corners with 2 Cd and 4 Ga. Through its 8 F, Cd shares edges with 4 Tl, 2 Cd and 4 Ga, and corners with 2 Tl. Through its 6 F, Ga shares edges with 2 Tl and 4 Cd, and corners with 4 Tl and 2 Ga (Ga–F–Ga 157°).", "No moments survive from a start with parallel spins.", "The band gap is indirect, from a point near k = (0.48, 0, 0) to the zone-boundary point k = (0, 0.5, 0.5). The least direct gap lies at the zone-boundary point k = (0, 0.5, 0.5). Here k is in the reciprocal axes of the conventional cell."]}, "run_times": {"relaxation_and_ground_state": ["The learned potential PET-MAD, first guess at the structure, which DFT may not use (18 atoms): 18 s on 4 vCPUs (AMD EPYC).", "Our DFT code, r²SCAN single point, 2 runs (18 atoms): 6 s (3×3×3 k-mesh) and 15 s (45 k-points, spin-polarised) on 4 vCPUs (Intel Xeon).", "Our DFT code, r²SCAN relaxation, 2 runs (18 atoms): 9 s (5×5×5 k-mesh, 2 steps) and 16 s (45 k-points, 7 steps) on 16 vCPUs (Intel Xeon).", "Our DFT code, r²SCAN single point with band energies (18 atoms, 45 k-points, bands at 56 k-points): 5 s on 16 vCPUs (AMD EPYC).", "Our DFT code, r²SCAN single point with band energies (18 atoms, 45 k-points, bands at 23 k-points): 11 s on 4 vCPUs (Intel Xeon).", "Our DFT code, r²SCAN+SOC single point with band energies (18 atoms, 3×3×3 k-mesh, bands at 12 k-points): 10 s on 16 vCPUs (Intel Xeon).", "Together these used 14 vCPU-minutes."]}}